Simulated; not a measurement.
{"formula": "BaCu2Ga2", "space_group": "C2/c", "property": "relaxed structure and formation energy", "method": {"name": "r²SCAN", "program": "dft", "known_error": "On alloys and other crystals with few anions or none in our tests, it missed measured formation enthalpies by 0.05 eV per atom and volumes by 1.5% on average. Its competing phases and elements may have used any of our builds. Put on one zero, their energies agreed within 0.13 meV per atom in nine of ten, but about one magnetic run in fifty ended in another state."}, "notes": ["A learned potential took the relaxation's first steps, and DFT finished it. No distortion of lower symmetry was looked for, except any that an order of spins or orbitals brings, so the crystal may be unstable against one.", "The hull is built from a list of measured and predicted phases of these elements, in the same method. Most of those were relaxed by a learned potential and then loosely by DFT, which in a few left the potential's cell as it was.", "In our tests the cohesive energies of 22 transition metals missed by 0.4 eV per atom on average, and a compound carries its elements' errors in proportion.", "The states at the Fermi level are averaged over about 0.1 eV.", "The formation energy is relative to bcc Ba, fcc Cu and α-Ga.", "Our list of phases has no other structure of this formula, so none was compared."], "structure": {"cell": {"a": 10.694, "b": 7.079, "c": 7.756, "beta": 132.47}, "sites": [["Ba", "4e", 0, 0.1089, 0.25], ["Cu", "8f", 0.1851, 0.3252, 0.0687], ["Ga", "8f", 0.1145, 0.4278, 0.7071]], "relaxed_in": "r²SCAN", "before_relaxation": {"source": "a calculated one from the Alexandria database", "space_group": "C2/c", "cell": {"a": 10.871, "b": 7.173, "c": 7.851, "beta": 132.82}, "sites": [["Ba", "4e", 0, 0.1113, 0.25], ["Cu", "8f", 0.1829, 0.324, 0.0659], ["Ga", "8f", 0.1174, 0.4293, 0.7089]]}}, "values": {"formation_energy_eV_per_atom": -0.31, "energy_above_hull_meV_per_atom": 36, "cohesive_energy_eV_per_atom": 3.41, "band_gap_eV": 0.0, "states_at_fermi_level_per_eV_per_atom": 0.3, "unenhanced_sommerfeld_coefficient_mJ_per_K2_per_mol_of_atoms": 0.7, "density_g_per_cm3": 6.19, "volume_Å3_per_atom": 21.66, "magnetic_order": "none", "dimensions_of_bonding": 3, "is_polar": false, "nearest_neighbours_Å": {"Cu–Ga": 2.41, "Ba–Cu": 3.31}, "neighbours": {"Ba": "8 Cu at 3.31 to 3.93 Å, 10 Ga at 3.59 to 4.07 Å and 2 Ba at 4.17 Å", "Cu": "4 Ga (1 at 2.41, 1 at 2.42 and 2 at 2.47 Å), 1 Cu at 2.49 Å and 4 Ba at 3.31 to 3.93 Å [1 more Cu at 3.70 Å]", "Ga": "4 Cu (1 at 2.41, 1 at 2.42 and 2 at 2.47 Å), 2 Ga at 2.60 and 2.94 Å and 3 Ba (1 at 3.59, 1 at 3.60 and 1 at 3.65 Å)"}, "lowest_mixture_of_other_formulas": [{"formula": "BaGa2", "space_group": "P6/mmm", "share_of_atoms": 0.6, "formation_energy_eV_per_atom": -0.577, "structure_is_from": "the Materials Project"}, {"formula": "Cu", "share_of_atoms": 0.4}], "energy_above_that_mixture_meV_per_atom": 36}, "notes_on_the_results": {"notes": ["The relaxed crystal is itself among the listed phases, one from Alexandria.", "No lower state came from starting with parallel spins.", "Its electrons could fill whole bands, but these overlap the next by at least 0.95 eV."]}, "run_times": {"relaxation_and_ground_state": ["The learned potential PET-MAD, first guess at the structure, which DFT may not use (10 atoms): 13 s on 4 vCPUs (AMD EPYC).", "r²SCAN single point, 5 runs (10 atoms): from 7 s (45 k-points, spin-polarised) to 36 s (448 k-points) on 4 vCPUs, summing to 92 s.", "r²SCAN relaxation, 2 runs (10 atoms, 5 steps): 37 s (180 k-points) and 1.7 min (448 k-points) on 4 vCPUs (Intel Xeon).", "r²SCAN single point with band energies (10 atoms, 6×6×6 k-mesh, bands at 282 k-points): 26 s on 4 vCPUs (AMD EPYC 9R45).", "Together these used 18 vCPU-minutes."]}}